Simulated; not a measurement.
{"material": "amorphous As₂₉Ge₁₅S₄₆Te₁₀", "nominal_atomic_percent": {"As": 29.0, "Ge": 15.0, "S": 46.0, "Te": 10.0}, "how_its_cells_were_made": "A learned potential (a NEP) cooled 6 melts of about 100 atoms (starting temperature 1200 K) at 0.7 K/ps, under 0.3 GPa, and another, PET-MAD, annealed them. VASP, in r²SCAN+rVV10 without spin, then relaxed each glass's atoms and volume at 0 K. The melts were cooled under a load, which was chosen to bring six trial glasses near their measured densities. So fast a quench leaves more disorder than a real glass has, and the composition may really crystallise or unmix.", "cell": "Number 4 of 6. One cell's values scatter about the glass's.", "atoms_in_the_cell": {"As": 30, "Ge": 15, "S": 47, "Te": 10}, "structure": {"method": "A learned potential's quench, last relaxed in r²SCAN+rVV10 by our DFT code.", "cubic_cell_side_angstrom": 14.191, "positions_angstrom": {"As": [[0.75, 8.82, 8.05], [4.55, 13.47, 3.31], [1.68, 5.6, 5.91], [4.27, 11.3, 9.79], [3.73, 14.03, 6.64], [8.24, 0.95, 4.53], [2.77, 5.36, 2.63], [5.83, 6.11, 11.26], [3.6, 6.75, 7.01], [9.53, 7.56, 11.17], [6.55, 12.35, 9.95], [7.71, 12.14, 4.17], [13.05, 9.96, 6.8], [11.38, 9.5, 13.13], [0.1, 11.37, 3.49], [8.16, 8.94, 3.18], [0.54, 5.08, 8.08], [11.7, 7.11, 12.4], [5.81, 11.31, 13.17], [5.07, 8.96, 12.91], [2.31, 3.15, 1.37], [9.25, 4.52, 7.54], [7.27, 8.58, 14.02], [13.87, 1.69, 8.62], [4.64, 12.23, 5.29], [3.45, 13.56, 9.04], [8.53, 0.09, 1.29], [8.25, 4.38, 3.43], [12.51, 13.74, 11.07], [6.15, 8.32, 1.99]], "Ge": [[0.22, 2.1, 11.96], [7.03, 3.22, 9.93], [12.58, 4.48, 7.04], [0.72, 8.06, 11.2], [10.63, 6.37, 4.45], [11.5, 1.32, 13.89], [2.16, 8.93, 5.06], [2.46, 5.13, 12.17], [12.2, 8.61, 2.16], [8.67, 12.84, 7.21], [5.64, 3.18, 2.15], [0.91, 7.22, 0.4], [11.55, 11.55, 8.83], [8.46, 1.73, 12.16], [2.26, 0.25, 3.56]], "S": [[12.55, 11.51, 10.83], [13.14, 12.14, 7.39], [5.56, 0.14, 9.46], [9.47, 9.68, 11.87], [7.7, 3.41, 1.37], [6.68, 3.09, 12.17], [13.03, 10.6, 1.7], [5.0, 5.21, 2.87], [0.65, 5.33, 13.44], [7.88, 0.73, 6.77], [12.28, 2.25, 7.14], [1.19, 9.88, 10.01], [2.35, 2.89, 11.79], [4.47, 5.61, 13.07], [8.55, 1.56, 9.9], [12.96, 7.26, 10.5], [8.2, 13.97, 13.24], [11.39, 8.48, 4.23], [0.55, 14.12, 11.57], [11.66, 13.45, 13.12], [10.44, 8.45, 0.77], [11.13, 9.54, 8.04], [10.28, 2.84, 12.79], [8.0, 5.17, 9.32], [9.98, 13.09, 9.02], [4.29, 2.35, 0.63], [1.39, 3.0, 7.92], [9.51, 2.84, 4.54], [2.92, 7.24, 1.3], [5.77, 8.28, 10.8], [10.68, 0.89, 1.69], [9.7, 12.1, 5.42], [6.94, 10.09, 4.67], [2.19, 2.52, 3.54], [9.92, 5.55, 2.48], [0.49, 7.45, 5.29], [1.96, 10.07, 3.18], [13.06, 2.93, 10.39], [2.34, 6.63, 10.53], [2.08, 10.25, 6.86], [0.67, 8.98, 13.25], [4.11, 7.84, 5.06], [12.26, 4.89, 4.85], [13.52, 6.83, 1.92], [7.01, 11.49, 7.88], [13.49, 2.37, 14.02], [11.11, 5.49, 8.37]], "Te": [[8.86, 11.54, 1.84], [0.66, 13.34, 1.83], [8.53, 6.6, 5.95], [4.99, 4.51, 6.48], [3.53, 12.14, 12.18], [1.24, 13.9, 5.84], [5.69, 1.79, 4.38], [4.86, 10.68, 1.37], [7.92, 6.23, 13.05], [4.64, 3.22, 8.86]]}}, "density": {"method": "The volume that VASP's r²SCAN+rVV10 gave after the learned potential's quench.", "known_error": "It was about 4% under the measured density in 32 chalcogenide glasses and films.", "g_per_cm3": 3.56}, "thermal_conductivity": {"method": "Calculated by the harmonic theory of Allen and Feldman, in r²SCAN+rVV10 without spin, by our plane-wave PAW DFT code. That relaxed the cell's atoms again at its volume, to 0.003 eV/Å, and found its force constants by perturbation theory, at 300 eV and Γ. They were interpolated to 4×4×4 wavevectors, with the long-ranged forces of the Born charges. A mode's diffusivity sums its couplings to the others by the heat flux, and we gave that sum's delta function a Gaussian's standard deviation of 0.52 meV, which is four spacings of the lower half of the modes. The modes have Bose–Einstein statistics, and the structure is frozen at every temperature. Anharmonicity, the long free paths of sound waves, any electrons' heat and a film's interfaces are left out.", "known_error": "It usually reads low, and it failed its check on changes. For about 35 chalcogenide glasses and films at room temperature, it gave a median of about 0.75 of the measured value, and 0.6 to 1.15 for eight in ten. Most bulk selenides read about 0.7, as did Ge₂Sb₂Te₅, the best-measured film, while one laboratory's films and two Te-rich glasses mostly read high. It followed the changes among bulk Ge–Ga–Se glasses, but among like tellurides it did worse than assuming none. Other temperatures are unchecked, and many such glasses soften or crystallise below 600 K.", "cautions": ["Some of these results are doubtful; see the notes after them."], "at_300_k_w_per_m_k": 0.17, "along_x_y_and_z_at_300_k_w_per_m_k": [0.173, 0.155, 0.181], "by_temperature_w_per_m_k": {"100 K": 0.144, "150 K": 0.157, "200 K": 0.164, "250 K": 0.167, "300 K": 0.17, "400 K": 0.172, "500 K": 0.174, "600 K": 0.174}, "notes_on_the_results": {"cautions": ["In this cell, some interpolated modes away from Γ are imaginary, and are left out."]}}, "dielectric_response": {"method": "Perturbation theory in r²SCAN+rVV10 by our DFT code, on one shifted k-point, with the ions' part from the harmonic modes at Γ. One soft mode can dominate that part in a cell.", "known_error": "These weren't checked against measurements, and defect levels in a quenched cell's gap can inflate them. In 99 chalcogenide cells the electronic constant was a median 6% above that of a method in VASP, and the static one 9%.", "electronic_dielectric_constant": 7.45, "static_dielectric_constant": 11.0, "mean_born_charges_e": {"As": 1.02, "Ge": 2.81, "S": -1.5, "Te": -0.25}}, "run_times": ["r²SCAN+rVV10 relaxation, perturbation theory with a field and Allen–Feldman sums in our DFT code (102 atoms): 761 s on 16 vCPUs (AMD EPYC)."]}